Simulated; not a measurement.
{"film": "amorphous Ga–Zn oxide (Ga:Zn = 5:1)", "defect": "a doubly ionised oxygen vacancy", "series": "Oxygen vacancies in whole cells of amorphous In–Ga–Zn oxides, from film to film", "method": "Plane-wave PAW DFT in our DFT code, at the one k-point (¼, ¼, ¼) and at the film's own fixed lattice. r²SCAN found the structures, with the middle of a smooth cutoff at 330 eV in the searches and then at 540 eV. HSE06, DD-PBE0 and HISS are single points at those structures, at 510 eV. DD-PBE0 has 1/ε∞ = 0.309 of exact exchange, by the film's calculated ε∞, and HISS is a double range-separated hybrid. An even number of electrons was relaxed without spin, and then tested for a lower magnetic state in r²SCAN, but not in the hybrids. \"HSE06, relaxed\" has each structure converged again in HSE06. The search alone was at the k-point (½, ½, ½). A site is named by the metals about its O in the perfect film. A vacancy's site is the O's place that is left over when all O are matched to those by the least movement. The vacancy was relaxed at every O, and again with each near O halfway into it. Further starts came from a learned potential, which relaxed nine hard shakes at every O, and annealed the 16 lowest sites for 16 ps at up to 900 K. The neutral vacancy was relaxed at every O and about the lowest ionised forms, with metals drawn together, but had no anneal of its own, which may raise the level. A neutral form counts only if it keeps its electrons, though one that gives them to the conduction band may lie lower. A minimum or a hop wasn't kept if its atoms that move over 0.5 Å (16 or more, for a neutral form) form a chain across the cell, and so join their own images. A glass can relax for good when it's disturbed. So at low or limiting minima the defect was undone and the film relaxed, and any gain of over 0.05 eV was added back there, and at each minimum that is nearer to that film than to the first. That test can miss a gain, so a low site may still owe some of its depth to one. It can also find a gain that a form hadn't taken, which puts that form too high. A vacancy's O was put back in its own place and in other holes, 24 of them for the lowest sites. A minimum's chain across the cell was counted from the first film. But once the search had ended, up to two refused minima of charge +2 were tested further, if they lay over 0.05 eV under the lowest and had no chain as counted from a film that had relaxed for good. Each was kept if it stayed that low after more tests for a gain, and also after allowing for its change against plain vacancies in a cell four times as large. A gain that those tests found was also added back at any kept minimum that is nearer to its film than to every earlier one. The table's energies are r²SCAN single points at 540 eV on the search's structures. An O's lowest minimum may also be one that the search for hops came upon, and the low sites were searched hardest. The cell's lowest were relaxed again at 540 eV. A linear fit of ours, of the hybrids' energies to interatomic distances, then picked any further minima of charge +2 that a hybrid might put under the lowest, and up to three of those were converged too. One was passed over if it lay in another relaxed film, or if its own or a neighbour's undoing showed a gain in r²SCAN, or by that fit one of over half its depth in a hybrid. No value is the fit's. A formation energy has the Fermi level at the same method's conduction edge, with the atoms at rest, counts O from ½O₂ and H from ½H₂, and has Kumagai and Oba's correction for a charge's images, as the mean over the cell's converged structures at that charge. The level is the Fermi level at which the lowest forms that were found at the two charges tie, wherever they lie in the cell. It's counted from that edge, so one in the gap is negative. Lengths, charges and harmonic wavenumbers are r²SCAN's. In, Ga and Zn count as bonded to O within 2.65, 2.35 and 2.5 Å, and to H within 2.45, 2.2 and 2.25. A bond to O is broken or made if it passes that by 0.15 Å on both sides.", "film's_making": "The film is modelled by 8 cubic, periodic and stoichiometric cells of 174 atoms, with no surface and no hydrogen of their own. A learned potential cooled each from a melt, at 10 K/ps from 1,900 to 700 K, at no pressure. r²SCAN relaxed the cells to zero pressure, though a cube keeps a shear stress of about 1 GPa, and aged them: it put a vacancy (neutral, and +2) or a proton at each O, or a hydride beside each metal atom, relaxed, undid that and relaxed again, and kept any form that was over 0.04 eV lower with no O–O or metal–metal bond. A wider search can still find lower ones. A sputtered or ALD film isn't made so, and its structure may differ.", "known_errors": "In six cells of different compositions, r²SCAN's search for the ionised vacancy went on with more starts at every O, about 65% more hops and a longer anneal at 1,000 K, which lowered the lowest site in two, by 0.05 and 0.15 eV (2 and 10% of the long-range barrier). None of those cells was of lowered density. A minimum that is nearer to several relaxed films than to the first takes the greatest of their gains, which may be too much. At the search's own sites every method takes r²SCAN's gain, which the lowest has in about a third of the cells. Some of a site's depth in a hybrid may be a gain of the film's that r²SCAN lacks. The remaining tests were of defects at single sites in such films. Forms in five compositions were relaxed again in cells eight times as large, in r²SCAN at the lower cutoff and with no new search. Some bare vacancies then gave their electrons to the band, and fell by 0.4 to 1.5 eV (30% of r²SCAN's gap or more), so the small cell can hold forms that a film wouldn't. They were all three neutral ones whose filled level lay within 0.3 eV of the conduction edge, three of 13 from there to 0.7, and seven of nine at +1 within 0.6, but none of 13 deeper forms. With electrons kept at the defect, 39 levels moved by 0.05 eV (root mean square; 4% of that gap), and 81 formation energies by 0.06, but 20 others, in which more than five atoms move over 0.5 Å, by 0.18 (15%). At the same structures, 16 r²SCAN levels differed in VASP by 0.04 eV, and 40 formation energies by 0.07 (root mean squares; 3 and 5% of the gap). From each method's conduction edge, 29 levels lay on average 0.57 eV higher in r²SCAN than in the RPA with G₀W₀'s edge, and 0.40 higher in HSE06 (19 and 14% of G₀W₀'s gap). DD-PBE0's and HISS's differed from the RPA's by 2 and 5% of it (root mean squares), though their gaps are 17% wider.", "lab_check": "We found no measured thermodynamic level or formation energy of this defect in an amorphous film, so those and their trends with composition are unchecked. In crystalline ZnO, each method makes the vacancy deep, with no stable +1 charge, as is observed. Its filled level's depth there was 32% (1.0 eV) less than its absorption peak's energy in HSE06, which misses our bar of 0.8 eV, and 9 to 11% less in DD-PBE0 and HISS. With no bar set, 53 neutral vacancies' filled levels in amorphous InGaZnO₄ were compared with the mean optical depths of states in two sorts of transistor, which were put down to vacancies only by comparison with DFT. On average HSE06's were 17 and 31% too shallow, DD-PBE0's 36 and 13% too deep, and HISS's within 15%. HSE06's gap of amorphous InGaZnO₄ is 21% under measured ones, and DD-PBE0's and HISS's are 8 to 9% over.", "cell": {"name": "cell 3", "atoms": "Ga60 Zn12 O102", "side_Å": 12.83, "film's_density_g/cm³": 5.2, "defects_per_cm³": "5e+20"}, "table_in_r²SCAN": {"columns": "the O that was taken out and its metals; after a plain relaxation, the O whose place is vacant, the furthest move of an atom in Å and the energy; and the energy of the lowest minimum that was found with the first O's place vacant. Energies are in eV, over the table's lowest.", "rows": ["72 Ga2 72 0.7 3.49 2.92", "73 Ga3 73 1.1 1.69 1.02", "74 Ga3 74 0.7 2.96 2.46", "75 Ga3Zn 75 1.1 3.79 3.79", "76 Ga3 76 0.7 2.52 2.43", "77 Ga4 77 1.1 2.31 2.31", "78 Ga3 78 1.1 0.97 0.97", "79 Ga2Zn 79 0.6 2.44 2.44", "80 Ga3 80 0.6 1.33 1.07", "81 Ga3 81 0.6 3.04 3.04", "82 Ga3Zn 82 1.1 1.58 1.58", "83 Ga3 83 1.4 2.56 2.56", "84 Ga2Zn 84 1.3 3.33 0.68", "85 Ga3 85 0.7 2.73 2.73", "86 Ga2 86 1.6 1.64 1.62", "87 Ga2Zn 87 1.1 2.16 2.16", "88 Ga3 88 1.1 2.22 1.08", "89 Ga2Zn 89 1.3 1.78 1.78", "90 Ga2 90 1.1 2.19 1.99", "91 Ga2Zn 91 0.6 2.49 1.38", "92 Ga3 73 1.7 2.12 3.17", "93 Ga3 93 0.8 3.86 3.86", "94 Ga2Zn 94 1.9 0.00 0.00", "95 Ga3 95 0.8 2.49 2.44", "96 Ga2Zn 96 1.4 1.44 0.84", "97 Ga3 134 2.7 2.50 2.14", "98 Ga3 98 0.9 2.19 1.95", "99 Ga2Zn 99 1.1 1.42 0.94", "100 Ga2Zn 100 1.0 3.36 3.36", "101 Ga2Zn 101 0.9 3.66 3.51", "102 Ga2Zn 102 0.9 3.38 3.38", "103 Ga3 108 1.4 2.04 2.38", "104 Ga2Zn 104 0.8 4.30 3.84", "105 Ga3 105 1.3 3.62 3.62", "106 Ga3 78 1.7 1.46 1.56", "107 Ga2Zn2 107 1.1 2.35 2.05", "108 Ga3 108 0.9 2.55 2.04", "109 Ga3 109 1.4 3.02 3.02", "110 Ga3 88 1.4 1.19 1.25", "111 Ga3Zn 111 0.9 2.60 2.20", "112 Ga3 112 1.4 2.59 2.59", "113 Ga3Zn 113 0.8 1.75 1.16", "114 Ga3 114 1.6 2.43 2.43", "115 Ga3 115 0.9 2.02 2.02", "116 Ga3 116 0.9 3.31 3.31", "117 Ga4 117 0.6 0.79 0.77", "118 Ga3 118 0.9 2.61 2.61", "119 Ga3 119 1.0 2.57 1.35", "120 Ga2Zn 120 0.6 4.17 4.03", "121 Ga3 121 1.0 2.42 2.42", "122 Ga2Zn 122 0.6 1.43 0.64", "123 Ga3 123 1.2 3.16 3.00", "124 Ga2Zn 124 0.9 2.14 2.14", "125 Ga3 125 0.5 2.21 2.13", "126 Ga3 126 0.7 2.97 2.97", "127 Ga2Zn 127 0.9 1.23 0.78", "128 Ga2Zn 128 1.0 2.27 2.12", "129 Ga3 129 1.1 3.39 3.39", "130 Ga2Zn 127 1.7 1.49 1.47", "131 Ga3 131 1.0 1.91 1.90", "132 Ga3Zn 132 1.3 1.10 1.02", "133 Ga3Zn 133 1.4 1.42 1.17", "134 Ga3 134 0.6 1.59 1.44", "135 Ga2Zn2 135 0.5 3.15 3.09", "136 Ga2Zn 136 1.4 2.52 1.63", "137 Ga3 137 1.4 2.77 1.78", "138 Ga3 138 0.9 4.67 4.43", "140 Ga3Zn 117 1.9 0.79 none", "141 Ga3 141 1.6 2.26 2.26", "142 Ga2Zn 133 2.3 1.42 2.57", "143 Ga2Zn 127 1.5 0.91 1.27", "144 Ga2Zn2 144 1.5 1.20 1.20", "145 Ga3 145 1.0 2.35 2.35", "146 Ga2Zn 146 1.1 2.90 2.47", "147 Ga3Zn 147 0.7 3.07 3.07", "148 Ga3 148 1.1 1.56 1.13", "149 Ga2Zn 149 1.1 3.62 3.62", "150 Ga3 150 0.6 2.84 2.84", "151 Ga3 151 1.3 1.03 0.86", "152 Ga2Zn 152 1.4 2.15 1.40", "153 Ga3 153 1.2 3.75 3.75", "154 Ga3 154 1.5 1.98 1.90", "155 Ga3 155 1.1 2.29 1.84", "156 Ga2Zn 156 1.1 1.43 0.98", "157 Ga3 157 1.3 3.58 3.58", "158 Ga2Zn 158 1.4 1.57 1.57", "159 Ga3 159 1.2 0.65 0.09", "160 Ga2Zn 160 1.3 2.21 2.21", "161 Ga3 161 0.9 1.86 1.03", "162 Ga3 162 1.2 1.64 1.64", "163 Ga3 163 1.0 1.45 1.37", "164 GaZn2 164 1.3 1.67 1.67", "165 Ga2Zn2 165 1.1 2.31 2.31", "166 Ga2Zn 166 1.1 1.91 1.39", "167 Ga2Zn 167 1.4 2.67 1.14", "168 Ga2Zn 168 0.8 2.06 1.95", "169 Ga3 80 1.9 1.33 none", "170 Ga2Zn 170 1.5 2.59 1.82", "171 GaZn2 171 0.6 1.24 1.02", "172 Ga3 172 1.4 2.23 2.23", "173 Ga2Zn2 173 0.8 1.65 1.44"], "after_a_plain_relaxation": {"mean_eV": 2.27, "standard_deviation_eV": 0.88, "mean_by_metals_eV": {"Ga3Zn": "2.01 at 8 sites", "Ga2Zn2": "2.13 at 5 sites", "Ga2Zn": "2.27 at 31 sites", "Ga3": "2.37 at 50 sites", "Ga2": "2.44 at 3 sites"}}}, "O_whose_plain_relaxation_failed_or_spanned_the_cell": {"Ga2Zn": 1}, "cell's_gap_eV": {"r²SCAN": 2.12, "HSE06": 3.35, "DD-PBE0": 4.66, "HISS": 4.3, "HSE06, relaxed": 3.4}, "lowest_at_charge_+2": [{"site": "O 94 (Ga2Zn)", "its_metals_in_the_perfect_film_(and_how_many_O_each_has)": "Ga at 1.80 Å (4 O), Ga at 1.86 Å (4 O), Zn at 1.99 Å (4 O)", "film's_change": {"furthest_move": "Ga by 1.91 Å", "move_over_0.5_Å": "2 Ga, 2 Zn and 3 O", "bonds_broken": "3 Ga–O and 1 Zn–O", "bonds_made": "5 Ga–O and 2 Zn–O"}, "atoms_within_3.5_Å_xyz": "O -0.61 1.02 -1.41; Ga -0.58 -0.82 -1.69; O 0.92 -1.86 -1.47; O -2.16 -1.59 -1.18; Zn -0.72 2.79 -0.54; O 0.86 0.09 2.95; O 0.66 -2.66 1.48; O 1.57 2.38 1.28; O 2.76 -0.72 1.52; Zn -3.24 -0.25 -0.15; Ga 2.42 0.98 2.20; Ga 1.33 -3.18 -0.16", "formation_energy_eV": {"r²SCAN": 2.83, "HSE06": 3.14, "DD-PBE0": 4.24, "HISS": 4.06, "HSE06, relaxed": 3.2}, "notes": ["Here or in a minimum beside it the film itself has relaxed for good, for which 0.19 eV, from the search, was added to every method's energy."]}, {"site": "O 94 (Ga2Zn)", "its_metals_in_the_perfect_film_(and_how_many_O_each_has)": "Ga at 1.80 Å (4 O), Ga at 1.86 Å (4 O), Zn at 1.99 Å (4 O)", "film's_change": {"furthest_move": "Ga by 1.93 Å", "move_over_0.5_Å": "2 Ga, 2 Zn and 4 O", "bonds_broken": "3 Ga–O and 2 Zn–O", "bonds_made": "5 Ga–O and 2 Zn–O"}, "atoms_within_3.5_Å_xyz": "O -0.65 1.01 -1.41; Ga -0.62 -0.83 -1.68; O 0.89 -1.88 -1.46; Zn -0.73 2.79 -0.56; O -2.21 -1.59 -1.16; O 0.85 0.07 2.94; O 1.52 2.35 1.25; O 0.68 -2.68 1.50; O 2.80 -0.75 1.55; Zn -3.30 -0.24 -0.15; Ga 2.40 0.98 2.19; Ga 1.31 -3.19 -0.17", "formation_energy_eV": {"r²SCAN": 2.84, "HSE06": 3.15, "DD-PBE0": 4.27, "HISS": 4.09, "HSE06, relaxed": 3.21}, "notes": ["Here or in a minimum beside it the film itself has relaxed for good, for which 0.19 eV, from the search, was added to every method's energy."]}, {"site": "O 159 (Ga3)", "its_metals_in_the_perfect_film_(and_how_many_O_each_has)": "Ga at 1.86 Å (4 O), Ga at 1.88 Å (4 O), Ga at 1.98 Å (5 O)", "film's_change": {"furthest_move": "Ga by 2.12 Å", "move_over_0.5_Å": "6 Ga, 15 O and 2 Zn", "bonds_broken": "7 Ga–O and 3 Zn–O", "bonds_made": "8 Ga–O and 3 Zn–O"}, "atoms_within_3.5_Å_xyz": "O -1.15 -0.94 0.89; Ga -1.52 -0.63 -0.95; Ga 0.18 -0.46 2.12; O -0.45 0.03 -2.24; O 1.85 1.29 -0.66; Ga 1.31 0.17 -2.05; O 0.88 1.25 1.94; Ga 0.80 2.40 0.52; O -1.08 2.45 -0.06; Zn 2.70 -0.38 0.46; O 2.13 -1.30 -1.26; O 1.72 -1.46 1.79; O -1.44 -2.50 -1.11; Ga -1.72 -2.77 0.70; O -2.96 0.26 -1.64", "formation_energy_eV": {"r²SCAN": 2.94}, "notes": ["Here or in a minimum beside it the film itself has relaxed for good, for which 0.37 eV, from the search, was added to every method's energy."]}], "lowest_at_charge_0,_from_220_starts": [{"site": "O 72 (Ga2)", "trapped_electrons": {"in_a_bond_whose_level_is_mixed_with_r²SCAN's_highest_valence_state,_or_lies_under_it": "Ga with 3 O (and gains 0.60 e), Ga with 3 O (and gains 0.60 e)", "closest_of_those_metals": "Ga–Ga at 2.46 Å, against 3.10 in the perfect film"}, "film's_change": {"furthest_move": "Ga by 0.39 Å"}, "atoms_within_3.5_Å_xyz": "Ga -0.62 0.83 1.04; Ga -0.11 -1.50 0.42; O -0.61 2.39 -0.10; O -0.30 -2.13 -1.40; O 1.68 -2.19 0.48; O 2.09 1.76 0.78; Ga -0.91 1.89 -1.92; O -2.46 0.97 1.48; O -2.54 0.95 -1.36; O -0.09 1.62 2.64; O -0.71 0.29 -3.03; Ga 0.23 -1.31 -2.94; O 0.90 -1.18 2.92; O 0.96 2.35 -2.16; O -0.96 -3.15 0.79; Ga 1.71 2.95 -0.56", "formation_energy_eV": {"r²SCAN": 2.76, "HSE06": 2.58, "DD-PBE0": 2.68, "HISS": 2.94, "HSE06, relaxed": 2.58}}, {"site": "O 155 (Ga3)", "trapped_electrons": "weren't traced to particular atoms", "film's_change": {"furthest_move": "O by 0.60 Å", "move_over_0.5_Å": "1 O and 1 Ga"}, "atoms_within_3.5_Å_xyz": "Ga -0.34 0.92 -1.06; Ga -1.07 -0.42 0.94; O 1.26 0.02 -1.66; Ga 1.61 -1.61 -0.85; O 0.08 -0.38 2.43; O -1.49 -2.27 0.87; O 0.06 -2.51 -1.44; O -1.36 0.84 -2.56; O 1.32 -2.64 0.70; O 0.53 2.65 -1.40; O -0.08 2.69 1.55; Ga 0.40 1.37 2.78; O -2.62 0.28 1.80; O 2.80 1.71 0.14; O 3.20 -0.94 0.21; Ga 2.56 1.37 -1.68; Zn 1.45 3.14 0.38", "formation_energy_eV": {"r²SCAN": 3.17, "HSE06": 3.0, "DD-PBE0": 3.11, "HISS": 3.34, "HSE06, relaxed": 3.0}}], "level_(+2/0)_from_the_conduction_edge_eV": {"r²SCAN": -0.04, "HSE06": -0.28, "DD-PBE0": -0.78, "HISS": -0.56, "HSE06, relaxed": -0.31}, "methods_agree_on_its_sign": true, "notes": ["The defect was undone at 71 minima of charge +2, and gains of up to 0.63 eV were added back at 84 of all 566.", "In the search's r²SCAN a refused minimum lay 0.35 eV (23% of the long-range barrier) under the lowest site, in a film that had relaxed for good, with the gain that was then known added back. It wasn't kept, as its own or a neighbouring minimum's test found a still lower film, though it may not have taken all that gain.", "In the search's r²SCAN a refused minimum lay 0.31 eV (21% of the long-range barrier) under the lowest site, in a film that had relaxed for good, with the gain that was then known added back. It wasn't kept, as its own or a neighbouring minimum's test found a still lower film, though it may not have taken all that gain."], "run_times": ["rough r²SCAN relaxations of a search, in our DFT code, 66 runs (173 atoms): 22 to 46 s each on one H200.", "rough r²SCAN relaxations of a search, in our DFT code, 2 runs (173 atoms): 26 to 30 s each on one H100.", "rough r²SCAN relaxations of a search, in our DFT code, 34 runs (173 to 174 atoms): 55 to 831 s each on 4 vCPUs (AMD EPYC, Intel Xeon).", "relaxations with a learned potential, and not DFT, 2 runs (173 atoms): 57 to 74 s each on one shared H100.", "anneals by molecular dynamics, and relaxations with a learned potential, and not DFT, 2 runs (173 atoms): 427 to 469 s each on one shared H100.", "r²SCAN single points at the search's sites, with the search for lower states, in our DFT code, 7 runs (173 atoms): 47 to 86 s each on one H100.", "rough r²SCAN relaxations of a search, in our DFT code, 28 runs (173 atoms): 341 to 1,013 s each on 8 vCPUs (AMD EPYC, AMD EPYC 9755, Intel Xeon).", "r²SCAN relaxation and single point, in our DFT code, 2 runs (173 atoms): 12 to 16 s each on one H100.", "single points in HSE06, DD-PBE0, HISS, with the search for lower states, in our DFT code, 23 runs (173 to 174 atoms): 36 to 65 s each on one H100.", "HSE06 relaxation and single point, in our DFT code, 10 runs (173 to 174 atoms): 20 to 30 s each on one H100.", "r²SCAN relaxation and single point, in our DFT code, 8 runs (173 to 174 atoms): 291 to 433 s each on 8 vCPUs (AMD EPYC 9755, Intel Xeon).", "single points in r²SCAN, HSE06, DD-PBE0, HISS, with the search for lower states, in our DFT code (174 atoms): 124 s on one H100.", "single points in HSE06, with the search for lower states, in our DFT code (174 atoms): 39 s on one H100.", "the whole cell's rough r²SCAN force constants, by finite differences, in our DFT code, 20 runs (173 atoms): 112 to 144 s each on one H100.", "r²SCAN saddle search and single point, in our DFT code, 13 runs (173 atoms): 306 to 507 s each on 8 vCPUs (AMD EPYC, AMD EPYC 9755, Intel Xeon).", "HSE06 saddle search and single point, in our DFT code, 13 runs (173 atoms): 24 to 31 s each on one H100.", "the molecule O₂ in each method, in our DFT code (2 atoms): 44 s on one H200."]}